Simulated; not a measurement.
{"formula": "La6Sb3AsP2", "space_group": "C2/m", "property": "optical response and colour of a metal", "method": {"name": "r²SCAN+rVV10", "program": "dft", "known_error": "In our tests on 21 metals, its reflectance near 633 nm missed the measured one by 4 percentage points in the median, but by 19 to 28 in copper, TiN and AuAl₂, and in an earlier test by 38 in VN."}, "notes": ["The spectrum is that of independent particles, without local fields or spin–orbit coupling. The free electrons' damping isn't calculated, but taken as 0.1 eV. The transitions between bands are smeared by 0.1 eV, and their lifetimes, which would smooth peaks and dips, are left out.", "A reflectance is a flat surface's at normal incidence, and the colour is that of its mirror reflection in daylight. They and ε are means over polarisations. The film is free-standing and has that mean ε, and the sunlight is AM1.5G. The sphere is far smaller than the wavelength, and a value for a range is a mean over photon energy. The dip is the lowest clear local minimum from 390 to 750 nm, and its place is only rough.", "r²SCAN+rVV10 misplaces the f levels of La, so the transitions from or to them are unreliable."], "caution": "Some of these results are doubtful; see the notes after them.", "values": {"unscreened_plasma_energy_of_free_electrons_eV": null, "polarisation_of_plasmon_and_onset": "none, as they are those of the mean ε", "lowest_plasmon_eV": null, "interband_onset_eV": null, "reflectance_percent": {"450 nm": 37, "550 nm": 31, "633 nm": 33, "650 nm": 33}, "permittivity_at_633_nm": {"ε1": 7.3, "ε2": 8.1}, "dip_in_reflectance": {"wavelength_nm": 560, "reflectance_percent": 30}, "interband_ε2": {"0.5 eV": 8.5, "0.75 eV": 12, "1 eV": 11, "1.25 eV": 10, "1.5 eV": 10, "2 eV": 7.9, "3 eV": 10, "5 eV": 7.8}, "colour_CIELAB": {"L*": 63, "a*": 2, "b*": -7, "C*": 7}, "sunlight_absorbed_by_an_opaque_piece_percent": 64, "daylight_through_a_10_nm_film_percent": 47, "width_of_hyperbolic_range_eV": 0.0, "absorption_of_a_small_sphere_in_water_um2_per_um3": {"400 to 700 nm": 11, "700 to 1350 nm": 5.3}, "mean_interband_ε2_from_800_to_2500_nm": 11}, "structure": {"cell": {"a": 19.481, "b": 4.447, "c": 8.949, "beta": 103.77}, "sites": [["La", "4i", 0.164, 0, 0.5954], ["La", "4i", 0.1712, 0, 0.0722], ["La", "4i", 0.495, 0, 0.257], ["Sb", "2a", 0, 0, 0], ["Sb", "4i", 0.3339, 0, 0.6672], ["As", "2c", 0, 0, 0.5], ["P", "4i", 0.3328, 0, 0.166]], "relaxed_in": "r²SCAN+rVV10", "starting_structure": "a calculated one from the Alexandria database"}, "ground_state": {"method": "r²SCAN+rVV10", "program": "dft", "energy_above_hull_meV_per_atom": 26, "magnetic_order": "none"}, "notes_on_the_results": {"notes": ["In this method it is a semimetal, whose few free carriers depend on how the Fermi level is smeared. Their plasma energy comes out about 1.1 eV (1.1 at 49° from a, 1.1 along b and 1.0 at 35° from c), which is too rough to count as a value, and the plasmon gets none either.", "Up to 8 eV, the mean ε₂ of the transitions between bands has local peaks of 12 at 0.8 eV, 11 at 2.7 eV and 9.0 at 5.7 eV. It is already over 1 at 0.3 eV, the lowest energy that is looked at, so no onset is given.", "At 633 nm, depending on the polarisation, the reflectance runs from 31 to 36%, a contrast of 5 points.", "Between 0.5 and 5 eV, a small sphere of it in water absorbs with its most prominent peak at 2.01 eV, where its cross-section for each volume is 9.4 μm² per μm³ and ε is 6.6 + 6.8i for the polarisation that absorbs most. By 5 eV that cross-section has risen further, to 47. The sphere's plasmon needs ε₁ near −3.5 and a small ε₂.", "From 5.71 eV to 5.82 eV, ε₁ is negative for one polarisation and positive for another. But to count as hyperbolic it has to be larger in size than ε₂ in both, and no such range is 0.05 eV wide. Within that stretch it comes nearest at 5.76 eV, where ε is −0.38 + 9.4i at 34° from c and 0.36 + 8.9i along b."]}, "run_times": {"this_property": ["r²SCAN+rVV10 single point with independent-particle optics (12 atoms, 160 k-points, 80-point k-mesh for the optics, 242 bands, k·p interpolation between the k-points): 46 s on 16 vCPUs (AMD EPYC)."]}}